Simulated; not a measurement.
{"property": "binding of a point defect to a dislocation", "host": "C", "host_structure": "diamond-cubic", "dislocation": "perfect 60° dislocation", "burgers_vector": "1/2⟨110⟩, 2.52 Å long", "line": "⟨110⟩", "glide_plane": "{111}", "form": "glide set, with a 5/7 ring and its core atoms paired along the line (rings as seen along the line)", "defect": "interstitial O", "series": ["Interstitials at the perfect 60° dislocation (glide set) in diamond, by defect", "Interstitial O at the dislocations of diamond, by dislocation", "Interstitial O at the perfect 60° dislocation (glide set) in diamond-cubic elements, by host"], "definition": "The defect's energy in the perfect crystal less that at its best place found at the core, each over the same cell without it, so that a positive value means attraction. The defect is defined by the atoms added and removed, and may take any shape. The main value has the Fermi level at the middle of each method's own gap, and on each side the charge that HSE06 makes stable there, among those found. The cores' own bands keep their filling.", "cell": "A periodic cell of 576 atoms, 10.1 Å long along the line, has two straight dislocations of opposite sign. Each lies 12 Å from the nearest other, and the cell was strained to cancel its mean stress, except along the line. They were begun undissociated, and the cell is too small for widely split partials. One dislocation takes the defect.", "method": "Plane-wave PAW DFT in our DFT code, at 0 K, with no vibrations or spin–orbit coupling. Every run has a cutoff of 330 eV (the middle of its fade, and below the program's default for many elements) and Gaussian smearing of 0.01 eV. r²SCAN relaxed the structures, at its own lattice. The values in HSE06 and a dielectric-dependent r²SCAN hybrid (17.3% exact exchange, which is 1/ε∞ in r²SCAN) are single points on those. Each supercell's energy follows our DFT code's search for lower electronic states, magnetic ones included. The reference is a perfect supercell of 576 atoms with the same length along the line. Forces are under 0.02 eV/Å, at the k-point (¼, ¼, ¼). Charged cells have Kumagai and Oba's correction, with r²SCAN's static permittivity (a mean of 5.8), and the two cells are aligned by the potential at the atoms farthest from the cores. A charge counts only where our own test finds its carriers bound to the defect, and not spread through the cell or along a core. A carrier that only a hybrid's own relaxation would trap is missed.", "search": "At the core the learned potential PET-MAD made 96 relaxations, from unlike hollows and other places and from random leaps. At each charge of the main search another learned potential relaxed 76 starts. In 8 more in all, the interstitial had changed places with a near atom. DFT relaxed 1 structures: the lowest of those. The perfect crystal was searched likewise, with 8 in DFT.", "known_errors": "This kind of calculation missed its small check against measurements. In Si, r²SCAN binds neutral O 44% and neutral B 90% more strongly than measured, and neutral Au 53% more weakly, though measurements average over sites. A weaker check of sites, mostly against images of nitride alloys, passed with 9 of 10: in eight cases in GaN, AlN and diamond (four from one experiment) r²SCAN puts the solute on the observed side of the core, as its size alone would, and in GaN it picks the dislocation that gathers more Al, but not the one that gathers more Mg. Binding energies in other hosts, and the charge levels, are unchecked. In 15 repeats, a cell with 1.8 times the atoms changed r²SCAN's binding by 0.025 eV (3%) on average, and by up to 0.08 eV (20%) for a charged dopant in GaAs. In 5, a longer line changed it by 0.016 eV (1%) on average. In 29 random cases, two searches from different seeds, one twice as wide and neither with exchanges of atoms, gave main values within 0.05 eV in 25. For a vacancy and an interstitial in SiC they differed by 0.6 and 0.7 eV (19 and 66%). In 6 cases the energy at some charge differed by over 0.1 eV, so the other charges and the levels are less sure. On 67 bindings in 14 semiconductors, r²SCAN in VASP differed by 0.024 eV (2%) on average, and at most by 0.18 eV (43%), for Cu in InP. That leaves out five in which VASP ended in another spin state, and those in which it gave no value. In 58 tests of r²SCAN, PBEsol and RPBE on small cells, these settings gave forces within 0.5% of those at 600 eV with the default cores.", "charge": {"at_the_core": 0, "in_the_perfect_crystal": 0}, "binding_energy_eV": {"r²SCAN": 7.73, "HSE06": 7.67, "dielectric-dependent r²SCAN hybrid": 7.82}, "agreement": "All find attraction. They span 0.15 eV, or 2% of their mean size.", "by_charge": {"+2": {"r²SCAN at the core": "not calculated", "r²SCAN in the perfect crystal": "leaves holes in a band"}, "+1": {"r²SCAN at the core": "not calculated", "r²SCAN in the perfect crystal": "3 C at 1.27–1.45 Å, 1.0 μB, and metastable, as freeing carriers to a band gains 1.10 eV"}, "0": {"r²SCAN at the core": "2 C at 1.34 Å, 0.0 μB", "r²SCAN in the perfect crystal": "2 C at 1.27 Å, 0.0 μB", "binding_eV": {"r²SCAN": 7.73, "HSE06": 7.67}}}, "charge_levels": {"about": "Transitions between the charges that count, in eV above the perfect crystal's valence edge, so with no shallow, hydrogen-like ones. HSE06 has only the charges that r²SCAN makes stable, or nearly so, in or near its gap, at the core or in the crystal. The core's are given only within the window in which the clean core stays neutral, as judged by the clean array's bands and by opening a bond to trap two carriers. Here it's narrowed by a deeper trap, which separate runs found by relaxing a guest's charged form without the guest.", "r²SCAN": {"crystal's_gap": 4.38, "in_the_perfect_crystal": "none found", "window": [0.06, 3.38], "at_the_core": "none found", "binding_eV_with_the_Fermi_level_at_the_window's_ends": [7.73, 7.73]}, "HSE06": {"crystal's_gap": 5.29, "in_the_perfect_crystal": "none found", "window": [0.05, 4.2], "at_the_core": "none found", "binding_eV_with_the_Fermi_level_at_the_window's_ends": [7.67, 7.67]}}, "structures_in_r²SCAN": {"about": "Of the main states. Atoms are given in Å from the guest, with z along the line, and at the core y normal to {111}. The crystal's nearest neighbours are 1.54 Å apart. An interstitial's clean site is the six nearest atoms of the clean cell. A Löwdin charge depends on its basis, and suits only a comparison of the two places.", "clean_core": {"period_ang": 5.03, "in_5.03_ang_of_line": {"rings_of_3_4_5_or_7_atoms": {"5": 5, "7": 6}, "atoms_without_their_four_usual_neighbours": {}}, "shortest_and_longest_bonds_ang": {"C–C": [1.45, 1.84]}, "least_and_greatest_bond_angle_deg": [93, 139]}, "at_the_core": {"ang_from_the_core's_middle": 1.0, "side": "away from the extra half-plane (stretched)", "clean_site's_Voronoi_volume_percent_over_the_crystal's": 11.4, "electron's_potential_energy_at_the_clean_site_over_the_far_atoms'_eV": -0.33, "nearest_atoms": "2 C at 1.34 Å", "host_atoms_that_moved_over_0.3_bonds": 0, "Lowdin_charge_e": -0.33, "moment_added_to_the_cell_muB": 0.0, "atoms": ["O 0.00 0.00 0.00", "C 1.33 -0.12 0.12", "C -1.07 -0.80 -0.08", "C 1.53 1.41 0.18", "C -1.77 -0.26 1.14", "C -1.74 -0.28 -1.40", "C 1.82 -0.77 -1.15", "C -0.75 2.11 0.66", "C 0.83 1.96 -1.06", "C -0.66 2.04 -1.02", "C 1.80 -0.77 1.40", "C -0.77 -2.36 -0.03", "C 0.74 1.99 1.38", "C -1.97 1.33 1.00", "C 1.04 -0.19 -2.38", "C -0.81 -0.72 2.45", "C -1.92 1.28 -1.44"]}, "in_the_perfect_crystal": {"nearest_atoms": "2 C at 1.27 Å", "host_atoms_that_moved_over_0.3_bonds": 0, "Lowdin_charge_e": -0.3, "moment_added_to_the_cell_muB": 0.0, "relaxation_volume_from_the_cell's_pressure_ang3": 10.0, "atoms": ["O 0.00 0.00 0.00", "C 0.00 1.19 -0.44", "C 0.00 -1.19 -0.44", "C -0.76 1.51 0.86", "C 0.76 -1.51 0.86", "C -1.48 -1.44 -0.45", "C 1.48 1.44 -0.45", "C 0.00 0.81 2.07", "C 0.00 -0.81 2.07", "C 0.74 -1.39 -1.72", "C -0.74 1.39 -1.72", "C 2.14 0.79 0.81", "C -2.14 -0.79 0.81", "C -2.16 0.81 0.81", "C 2.16 -0.81 0.81"]}}, "run_times": ["r²SCAN relaxation of the host alone in the dipole's cell, with a search for lower electronic states, in our DFT code (576 atoms): 324 s on 8 vCPUs (AMD EPYC).", "a search of a defect's sites and shapes, with the learned potential PET-MAD, 2 runs (576 atoms): 397 to 837 s each on 16 vCPUs (AMD EPYC, Intel Xeon).", "r²SCAN relaxation of the defect in the dipole's cell, with a search for lower electronic states, in our DFT code (577 atoms): 15 s on one H100.", "relaxations with a learned potential, and not DFT, 9 runs (577 atoms): 8 to 35 s each on one shared H100.", "HSE06 single point of the defect in the dipole's cell, with a search for lower electronic states, in our DFT code (577 atoms): 23 s on one H100.", "HSE06 single point of the host alone in the dipole's cell, with a search for lower electronic states, in our DFT code (576 atoms): 25 s on one H200.", "r²SCAN relaxation of carriers that the clean core traps, in the dipole's cell, with a search for lower electronic states, in our DFT code, 2 runs (576 atoms): 323 to 1,879 s each on 8 vCPUs (AMD EPYC).", "dielectric-dependent r²SCAN hybrid single point of the defect in the dipole's cell, with a search for lower electronic states, in our DFT code (577 atoms): 28 s on one H100.", "dielectric-dependent r²SCAN hybrid single point of the host alone in the dipole's cell, with a search for lower electronic states, in our DFT code (576 atoms): 32 s on one H200.", "r²SCAN relaxation of the host alone in the perfect supercell, with a search for lower electronic states, in our DFT code (576 atoms): 261 s on 8 vCPUs (AMD EPYC).", "r²SCAN relaxation of the defect in the perfect supercell, with a search for lower electronic states, in our DFT code, 8 runs (577 atoms): 15 to 40 s each on one H100.", "HSE06 single point of the defect in the perfect supercell, with a search for lower electronic states, in our DFT code (577 atoms): 24 s on one H100.", "HSE06 single point of the host alone in the perfect supercell, with a search for lower electronic states, in our DFT code (576 atoms): 25 s on one H200.", "dielectric-dependent r²SCAN hybrid single point of the defect in the perfect supercell, with a search for lower electronic states, in our DFT code (577 atoms): 28 s on one H100.", "dielectric-dependent r²SCAN hybrid single point of the host alone in the perfect supercell, with a search for lower electronic states, in our DFT code (576 atoms): 42 s on one H200."]}